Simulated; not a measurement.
{"formula": "K2Li2CeSe4", "space_group": "C2/m", "property": "band gap", "method": {"name": "HSE06, without phonons or spin–orbit coupling, but for the values that name the coupling", "program": "dft", "known_error": "In our three tests on gaps that end in an empty f level, HSE06 without spin–orbit coupling lay 0 to 1.1 eV above the measured optical gap."}, "notes": ["The change that spin–orbit coupling makes to the gap is from HSE06 made self-consistent with it.", "Coordinates of k are in the reciprocal axes of the conventional cell.", "The remaining notes are on the crystal's structure and ground state.", "r²SCAN leaves the 4f electron of trivalent Ce at the Fermi level, which can make an insulator a metal. A partly filled 4f shell has several states in r²SCAN, and a calculation can end in one that is up to 0.1 eV per atom above the lowest."], "caution": "The crystal's structure or ground state is in some doubt; see the notes after the results.", "values": {"band_gap_eV": 1.83, "gap_type": "indirect", "valence_top_at": "zone-boundary point k = (1, 0, 0)", "conduction_bottom_at": "zone-boundary point k = (0.5, 0.5, −0.5)", "least_direct_gap_eV": 2.08, "least_direct_gap_at": "zone-boundary point k = (1, 0, 0)", "band_gap_with_spin_orbit_eV": 1.72, "least_direct_gap_with_spin_orbit_eV": 1.92}, "structure": {"cell": {"a": 15.309, "b": 4.251, "c": 7.674, "beta": 110.43}, "sites": [["K", "4i", 0.1379, 0, 0.5627], ["Li", "4i", 0.3174, 0, 0.0097], ["Ce", "2a", 0, 0, 0], ["Se", "4i", 0.1977, 0, 0.1778], ["Se", "4i", 0.4839, 0, 0.2391]], "relaxed_in": "r²SCAN+rVV10", "starting_structure": "a calculated one from the Alexandria database"}, "ground_state": {"method": "r²SCAN+rVV10", "program": "dft", "energy_above_hull_meV_per_atom": 1, "band_gap_eV": 1.09, "magnetic_order": "none"}, "notes_on_the_results": {"notes": ["The remaining notes are on the crystal's structure and ground state.", "Its Ce comes out tetravalent, with no moment, which is doubtful in a compound without N, O, F or Cl: in our tests Ce was trivalent in all 30 such compounds that had a gap and a measured structure, though most of their formulas ask for that. So the real crystal, if it exists, may have moments on Ce, and then a narrower gap or none, whatever the method's usual error."]}, "run_times": {"this_property": ["HSE06 single point with band energies, 2 runs (9 atoms): 41 s (36 k-points, bands at 5 k-points) and 2.9 min (80 k-points, bands at 4 k-points) on 16 vCPUs.", "r²SCAN+SOC single point with band energies (9 atoms, 24 k-points, with a search for the band edges over many further k-points): 11 s on 16 vCPUs (Intel Xeon).", "HSE06+SOC single point with band energies (9 atoms, 36 k-points, bands at 1 k-point): 11 min on 16 vCPUs (Intel Xeon).", "r²SCAN single point, 2 runs (9 atoms): 7 s (48 k-points) and 32 s (160 k-points) on 4 vCPUs.", "r²SCAN single point with band energies, 2 runs (9 atoms, 48 k-points): 19 s (bands at 10 k-points) and 24 s (bands at 91 k-points) on 4 vCPUs (Intel Xeon).", "Together these used 4.0 vCPU-hours."]}}